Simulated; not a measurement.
{"formula": "Ca2GeS4", "space_group": "Ama2", "property": "effective masses", "method": {"name": "r²SCAN without spin–orbit coupling or phonons, as the bare bands' conductivity masses, averaged over each edge's carriers at 300 K", "program": "The DFT code and BoltzTraP2 26.3.1", "known_error": "In our tests against HSE06 with spin–orbit coupling, r²SCAN's mean masses were 8% off for the electrons of 12 semiconductors and 13% off for the holes of nine, which were mostly too light."}, "notes": ["A carrier's mass is the harmonic mean over directions.", "The distance to the next band is the least at one k-point, among the states within 0.1 eV of the edge.", "Coordinates of k are in the reciprocal axes of the conventional cell.", "The remaining notes are on the crystal's structure and ground state.", "The gap in r²SCAN is typically 20 to 30% too narrow, by our tests."], "caution": "The crystal's structure or ground state is in some doubt; see the notes after the results.", "values": {"electron_mass_mₑ": 0.62, "electron_masses_by_direction_mₑ": {"along c": 0.5, "along a": 0.67, "along b": 0.74}, "electron_density_of_states_mass_mₑ": 0.6, "effective_density_of_conduction_states_at_300_K_per_cm3": 1.2e+19, "conduction_bottom_at": "zone-boundary point k = (0, 1, 0)", "distance_to_the_next_conduction_band_eV": 0.53, "hole_mass_mₑ": 1.4, "hole_masses_by_direction_mₑ": {"along a": 0.89, "along b": 1.3, "along c": 4.0}, "hole_density_of_states_mass_mₑ": 1.8, "effective_density_of_valence_states_at_300_K_per_cm3": 5.9e+19, "valence_top_at": "zone-boundary point k = (0, 1, 0)", "distance_to_the_next_valence_band_eV": 0.06}, "structure": {"cell": {"a": 9.551, "b": 9.92, "c": 6.875}, "sites": [["Ca", "4a", 0, 0, 0], ["Ca", "4b", 0.25, 0.1893, 0.4501], ["Ge", "4b", 0.25, 0.2717, 0.9642], ["S", "4b", 0.25, 0.0736, 0.809], ["S", "4b", 0.25, 0.4321, 0.7389], ["S", "8c", 0.0621, 0.2716, 0.152]], "relaxed_in": "r²SCAN", "starting_structure": "a calculated one from the Open Quantum Materials Database"}, "ground_state": {"method": "r²SCAN", "program": "dft", "energy_above_hull_meV_per_atom": 40, "magnetic_order": "none"}, "notes_on_the_results": {"notes": ["The remaining notes are on the crystal's structure and ground state.", "The crystal lies 40 meV per atom above another structure of this formula, one from the Materials Project in space group Pnma."]}, "run_times": {"this_property": ["r²SCAN single point with band energies (14 atoms, 32 k-points, bands at 40 k-points): 20 s on 4 vCPUs (AMD EPYC).", "r²SCAN single point with band energies, 4 runs (14 atoms, 32 k-points): from 19 s (bands at 236 k-points) to 27 s (bands at 320 k-points) on 16 vCPUs (AMD EPYC), summing to 93 s.", "BoltzTraP2, band interpolation and Boltzmann transport (14 atoms, 6 bands, 449 irreducible k-points): 5 s on 4 vCPUs (AMD EPYC).", "Together these used 26 vCPU-minutes."]}}